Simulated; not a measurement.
{"film": "amorphous In–Ga–Zn oxide (In:Ga:Zn = 2:3:1)", "defect": "one or two trapped holes", "series": "Trapped holes in amorphous In–Ga–Zn oxide (In:Ga:Zn = 2:3:1), from site to site", "method": "Plane-wave PAW DFT in our DFT code, at the one k-point (¼, ¼, ¼) and at the film's own fixed lattice. r²SCAN found the structures, with the middle of a smooth cutoff at 330 eV in the searches and then at 540 eV. HSE06, DD-PBE0 and HISS are single points at those structures, at 510 eV. DD-PBE0 has 1/ε∞ = 0.282 of exact exchange, by the film's calculated ε∞, and HISS is a double range-separated hybrid. An even number of electrons was relaxed without spin, and then tested for a lower magnetic state in r²SCAN, but not in the hybrids. \"HSE06, relaxed\" is no single point, but has each structure converged again in HSE06. At each charge DFT relaxed starting structures about the site. Where a first round of those gave a form of the wanted sort, with an even number of electrons, a learned potential proposed more. The lowest form of that sort was taken, which needn't be the lowest in the cell. Where hops were searched, it then settled, step by step, into any lower minimum that it reaches with its charge kept, either over less than 0.2 eV or, if that minimum is no hop away, by a way no higher than its lowest hop. The film wasn't annealed about it. No atom comes or goes, and charge 0 is the perfect film. At +2 two O are bonded, as a peroxide. The first starts lay within about 3.5 Å of the chosen O, and were followed wherever they relaxed to. At +1 one hole is trapped, within 4.2 Å of the chosen O, and may lie on other atoms. A single hole counts as trapped if two atoms have at least 0.45 of its spin in r²SCAN, by Hirshfeld's moments. r²SCAN tends to spread a hole, and to distort the film too little about it. It may find none where a hybrid would, and the hybrids' single points may bind one too weakly. That, or a missed form, would make the correlation energy U too low. So a hole was also relaxed in HSE06 directly, with the metals pushed back from one O near the defect, and the spin set there. It began from r²SCAN's lowest minimum, or from the form with no hole, and r²SCAN's starts may include its result. In \"HSE06, relaxed\", levels and comparisons between sites take the lower of the two forms, unless that hole went over 4.2 Å away. Where it's over 0.1 eV the lower, those comparisons leave out the other methods' values that involve this charge, as a film's means always do. They leave out those values in every method where HSE06's hole didn't stay at the defect, and r²SCAN's lies over 0.2 eV above one that spread or went elsewhere. A formation energy has the Fermi level at the same method's conduction edge and has Kumagai and Oba's correction for a charge's images. A level (q/q′) is the Fermi level at which those charges' lowest forms tie. Unless they say otherwise, levels are counted from the same method's conduction edge in the perfect cell, with its atoms at rest, so a positive one is in the band. The valence edge is that cell's highest filled level, and a level under it means that the holes would rather be in the band. Two charges' forms may lie at different places, and what is calculated from both then includes the energy of that move. The edges are from a 2×2×2 mesh through Γ. Electrons that spread over more than a quarter of the atoms are the band's, and give no value. Atoms' charges and spins, lengths and harmonic wavenumbers are r²SCAN's, the last with all but the defect's own atoms held. A free energy adds the ideal gases, those atoms' modes and an O₂'s spin states, less the chosen O's three modes for each O of the film that those atoms include or replace, and no other change in the film's vibrations or edges. To see whether the glass itself had relaxed, each of r²SCAN's forms was undone and relaxed, which can miss a gain. A form one hop away wasn't, and may include one. It's the end of a hop that was recorded, and others may end lower. In, Ga and Zn count as bonded to O, F or N within 2.65, 2.35 and 2.5 Å, and to Cl within 0.35 more. Two anions are bonded within 2.1 Å, or 2.3 with Cl. A metal's count of O leaves out an added O₂. Its bond to O is broken or made if it passes that length by 0.15 Å on both sides. Coordinates are in Å from the middle of the defect's anions, or from the O that has most of a lone hole, as are a form's distances to the chosen site and to other forms. The film's change leaves out any atom that is added or taken out, with its bonds.", "film's_making": "The film is modelled by 8 cubic, periodic and stoichiometric cells of 174 atoms, with no surface and no hydrogen of their own. A learned potential cooled each from a melt, at 10 K/ps from 1,900 to 700 K, at no pressure. r²SCAN relaxed the cells to zero pressure, though a cube keeps a shear stress of about 1 GPa, and aged them: it put a vacancy (neutral, and +2) or a proton at each O, or a hydride beside each metal atom, relaxed, undid that and relaxed again, and kept any form that was over 0.04 eV lower with no O–O or metal–metal bond. A wider search can still find lower ones. A sputtered or ALD film isn't made so, and its structure may differ.", "known_errors": "At 30 sites of ten such defects in three compositions, r²SCAN's search was repeated with up to twice the starts and other random shakes. Of their 55 forms, 51 kept their energy within 0.05 eV. The other four differed by 0.3 to 0.5 eV (20 to 35% of r²SCAN's mean gap), two each way, so a search can miss a lower form. In cells four times as large, relaxed again in r²SCAN at the lower cutoff and with no new search, 55 formation energies moved by 0.13 eV, and 39 levels by 0.12 (root mean squares; both about 9% of that gap). Those of charged added O, of two holes and of two trapped electrons moved by up to 0.5. One lone hole spread further there. At the same structures, 16 r²SCAN levels differed in VASP by 0.04 eV, and 47 formation energies by 0.08 (root mean squares; 3 and 6% of that gap). From each method's conduction edge, 27 two-electron levels of added O, and of N, F or Cl in an O's place, lay on average 0.60 eV higher in r²SCAN than in the RPA with G₀W₀'s edge, and 0.42 higher in HSE06 (20 and 14% of G₀W₀'s gap). DD-PBE0's and HISS's differed from the RPA's by 2 and 4% of it (root mean squares).", "lab_check": "No energy or level of this defect in an amorphous film was compared with a measurement, so those and their trends with composition are unchecked. We found no sound measured energy of a peroxide of In, Ga or Zn. In crystals, the enthalpies of making Li₂O₂, SrO₂ and BaO₂ from their metals' oxides and O₂ were compared with measured ones, at 298 K and with r²SCAN's harmonic modes. HSE06's were too high by 0.29 eV for each added O (a root mean square; 49% of their size), which misses our bar of 0.2 eV, DD-PBE0's by 49%, HISS's by 41% and r²SCAN's by 27%. HSE06's changes between metals were off by 17% of the measured changes, within our bar of 50%. In crystalline β-Ga₂O₃ a spin resonance is put down to a hole that traps itself on one O, though that is disputed. r²SCAN's search found none there, which is a miss. HSE06's direct relaxation was added after that, and so doesn't count, but traps one, with its level 0.14 eV (3% of the gap) over the valence edge. HSE06's gap of amorphous InGaZnO₄ is 21% under measured ones, and DD-PBE0's and HISS's are 8 to 9% over.", "cell": {"atoms": "In24 Ga36 Zn12 O102", "side_Å": 12.92, "film's_density_g/cm³": 5.81}, "site": "cell 8, site 159, an O that was chosen for having the largest share of its cell's highest filled level in r²SCAN", "that_O_in_the_perfect_film": {"its_metals_(and_how_many_O_each_has)": "Zn at 1.90 Å (4 O), Zn at 1.92 Å (4 O), In at 2.07 Å (5 O)", "Bader_charge_e": -1.26, "electron's_potential_energy_over_the_mean_at_O_eV": 0.96, "atoms_within_3.5_Å_of_it_xyz": "O 0.00 0.00 0.00; Zn -1.57 1.04 0.24; Zn -0.39 -1.35 1.31; In 1.60 0.66 -1.14; O -1.95 -0.11 2.00; O 0.84 2.18 1.65; O 2.61 -1.08 -0.63; O 0.02 -0.60 -2.91; O 0.55 -0.58 2.99; O -2.41 1.12 -1.63; Ga 1.71 0.80 2.49; O 0.28 2.03 -2.46; Ga -1.13 0.86 -2.90; O -3.17 -1.07 -0.10"}, "cell's_gap_eV": {"r²SCAN": 1.4, "HSE06": 2.5, "DD-PBE0": 3.52, "HISS": 3.47, "HSE06, relaxed": 2.58}, "calculated_static_permittivity_in_the_correction": 12.9, "charges": [{"charge": "+2", "starting_structures": "46, of which 1 shared their charge with a band, or had no bond to hold it", "it_is": "a peroxide ion", "bonds": ["O–O at 1.484 Å"], "its_anions": [{"atom": "O", "its_metals_(and_how_many_O_each_has)": "Ga at 1.91 Å (4 O), Zn at 2.13 Å (5 O)", "Bader_charge_e": -0.74}, {"atom": "O", "its_metals_(and_how_many_O_each_has)": "Zn at 1.98 Å (5 O), In at 2.18 Å (5 O)", "Bader_charge_e": -0.69}], "from_the_chosen_site_Å": 1.73, "film's_change": {"furthest_move": "O by 1.12 Å", "move_over_0.5_Å": "1 O and 2 Zn", "bonds_broken": "2 Zn–O", "bonds_made": "2 Zn–O"}, "atoms_within_3.5_Å_xyz": "O 0.29 0.35 0.59; O -0.29 -0.35 -0.59; Ga 1.19 -0.91 1.69; Zn -2.27 -0.36 -0.65; In 1.21 -0.56 -2.16; Zn 0.04 1.62 2.28; Zn 1.31 2.55 -0.95; O -0.12 -2.15 2.14; O -2.74 1.32 0.24; O -2.50 -1.51 1.08; O 2.39 1.08 -1.71; O -0.56 2.96 -0.95; O 2.77 -1.27 0.95; O 1.58 0.44 2.91; O 1.96 -2.38 -1.54; Ga -1.85 2.92 0.28", "its_own_atoms'_wavenumbers_cm⁻¹": [863, 526, 475, 293, 222, 152], "formation_energy_eV": {"r²SCAN": 2.85, "HSE06": 3.26, "DD-PBE0": 4.15, "HISS": 4.27, "HSE06, relaxed": 3.32}, "of_which_the_images'_correction_in_r²SCAN_eV": 0.43}, {"charge": "+1", "starting_structures": "11", "atoms_with_at_least_0.1_of_the_hole's_spin": [{"atom": "O", "its_metals_(and_how_many_O_each_has)": "Zn at 1.96 Å (5 O), Zn at 2.06 Å (4 O), In at 2.17 Å (6 O)", "Bader_charge_e": -0.9, "spin": 0.61}, {"atom": "O", "its_metals_(and_how_many_O_each_has)": "Ga at 1.86 Å (4 O), Zn at 1.97 Å (5 O), Zn at 2.04 Å (4 O)", "Bader_charge_e": -1.17, "spin": 0.23, "from_the_first_Å": 2.51}], "from_the_chosen_site_Å": 0.22, "film's_change": {"furthest_move": "O by 0.22 Å"}, "atoms_within_3.5_Å_xyz": "O 0.00 0.00 0.00; Zn -1.77 0.85 0.09; Zn -0.50 -1.52 1.30; In 1.61 0.57 -1.35; O 0.82 1.88 1.44; O -2.00 -0.27 1.89; O 2.50 -1.20 -0.76; Ga 1.71 0.56 2.41; O 0.49 -0.76 2.88; O -0.03 -0.73 -2.96; O -2.46 0.95 -1.76; O 0.24 1.89 -2.59; Ga -1.18 0.75 -3.05; O -3.17 -1.20 -0.22", "formation_energy_eV": {"r²SCAN": 1.51, "HSE06": 1.94, "DD-PBE0": 2.39, "HISS": 2.45, "HSE06, relaxed": 1.96}, "of_which_the_images'_correction_in_r²SCAN_eV": 0.12, "the_hole_as_it_relaxed_in_HSE06_directly,_with_that_method's_lengths_and_spins": {"atoms_with_at_least_0.1_of_the_hole's_spin": [{"atom": "O", "its_metals_(and_how_many_O_each_has)": "Zn at 2.00 Å (4 O), Zn at 2.13 Å (4 O), In at 2.22 Å (5 O)", "spin": 0.81}, {"atom": "O", "its_metals_(and_how_many_O_each_has)": "Ga at 1.85 Å (4 O), Zn at 1.97 Å (5 O), Zn at 2.03 Å (4 O)", "spin": 0.12, "from_the_first_Å": 2.57}], "from_the_chosen_site_Å": 0.16, "from_the_other_charges'_forms_Å": {"+2": 1.6}, "film's_change": {"furthest_move": "O by 0.21 Å"}, "formation_energy_eV": {"HSE06, relaxed": 1.96}}}], "between_the_charges'_forms_in_r²SCAN_Å": {"+2 and +1": 1.5}, "levels_from_the_conduction_edge_eV": {"(+2/0)": {"r²SCAN": -1.42, "HSE06": -1.63, "DD-PBE0": -2.07, "HISS": -2.14, "HSE06, relaxed": -1.66}, "(+2/+1)": {"r²SCAN": -1.34, "HSE06": -1.32, "DD-PBE0": -1.76, "HISS": -1.82, "HSE06, relaxed": -1.36}, "(+1/0)": {"r²SCAN": -1.51, "HSE06": -1.94, "DD-PBE0": -2.39, "HISS": -2.45, "HSE06, relaxed": -1.96}}, "those_levels_over_the_valence_edge_eV": {"(+2/0)": {"r²SCAN": -0.03, "HSE06": 0.87, "DD-PBE0": 1.44, "HISS": 1.34, "HSE06, relaxed": 0.93}, "(+2/+1)": {"r²SCAN": 0.06, "HSE06": 1.18, "DD-PBE0": 1.76, "HISS": 1.65, "HSE06, relaxed": 1.23}, "(+1/0)": {"r²SCAN": -0.11, "HSE06": 0.56, "DD-PBE0": 1.12, "HISS": 1.02, "HSE06, relaxed": 0.62}}, "correlation_energy_U,_the_second_electron's_level_less_the_first's_eV": {"r²SCAN": -0.17, "HSE06": -0.63, "DD-PBE0": -0.64, "HISS": -0.64, "HSE06, relaxed": -0.6}, "notes": ["In r²SCAN the level (+2/0) is under the valence edge, so that charge's holes would rather be in the band.", "In r²SCAN the level (+1/0) is under the valence edge, so that charge's holes would rather be in the band."], "note_on_the_runs": "A run of rough relaxations has up to four, with the time of all and the steps of the longest.", "run_times": ["rough r²SCAN relaxations of a search, in our DFT code, 26 runs (174 atoms): 93 to 1,755 s each on 4 vCPUs (AMD EPYC, Intel Xeon).", "relaxations with a learned potential, and not DFT (174 atoms): 8 s on one shared H100.", "r²SCAN relaxation and single point, in our DFT code, 3 runs (174 atoms): 210 to 674 s each on 8 vCPUs (AMD EPYC, Intel Xeon).", "single points in HSE06, DD-PBE0, HISS, with the search for lower states, in our DFT code, 3 runs (174 atoms): 42 to 117 s each on one H100.", "HSE06 relaxation and single point, in our DFT code, 4 runs (174 atoms): 24 to 54 s each on one H100.", "r²SCAN force constants by finite differences, in our DFT code, 2 runs (174 atoms): 233 to 1,309 s each on 8 vCPUs (AMD EPYC, Intel Xeon).", "single points in r²SCAN, HSE06, DD-PBE0, HISS, with the search for lower states, in our DFT code (174 atoms): 132 s on one H100.", "single points in HSE06, with the search for lower states, in our DFT code (174 atoms): 39 s on one H100."]}